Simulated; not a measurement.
{"formula": "TiCo4Ga5", "space_group": "P4/mmm", "property": "magnetocrystalline anisotropy and orbital moments", "method": {"name": "r²SCAN with spin–orbit coupling, in the projected form, by second variation, summed by tetrahedra", "program": "dft", "known_error": "On 20 ferromagnetic metals in our tests, given their measured structures and orders, it had the measured easy direction for 16 and the anisotropy constant within a factor of two for 10, but another order can reverse its sign. r²SCAN has no unique form for spins that can tilt. On 60 random magnets with small cells, in the DFT code but with smearing, older PAW data and coarser k-meshes, the spin–orbit part in its multicollinear form, which we trust less, differed from the projected form's by a median of 21%, and had the other sign for 6. In the projected form, second variation came within 10% of self-consistent runs for 56 of the 58 of those that had both."}, "notes": ["The anisotropy is for 0 K, and includes the dipolar energy. We haven't tested the orbital moments against measurements.", "The remaining notes are on the crystal's structure and ground state.", "r²SCAN puts the magnetic metals Cr, Fe and Co too low in energy beside many of their compounds, so one that has been made can seem unstable, most of all where that element is among its competing phases.", "r²SCAN can give a metal moments that are too large, or that the real one lacks, and can choose the wrong order."], "caution": "The crystal's structure or ground state is in some doubt; see the notes after the results.", "values": {"anisotropy_constant_MJ_per_m3": 0.21, "anisotropy_energy_meV_per_magnetic_atom": 0.041, "easy_axis": "a", "hard_axis": "b", "direction_is_clear_of_the_k_point_error": true, "orbital_moments_μB": {"spins along a": {"Co1": 0.045, "Co2": 0.031}, "spins along c": {"Co1": 0.041, "Co2": 0.031}}}, "structure": {"cell": {"a": 2.849, "c": 15.3}, "sites": [["Ti", "1a", 0, 0, 0], ["Co", "2g", 0, 0, 0.2188], ["Co", "2g", 0, 0, 0.4065], ["Ga", "1d", 0.5, 0.5, 0.5], ["Ga", "2h", 0.5, 0.5, 0.1243], ["Ga", "2h", 0.5, 0.5, 0.3122]], "relaxed_in": "r²SCAN", "starting_structure": "a calculated one from the Alexandria database"}, "ground_state": {"method": "r²SCAN", "program": "dft", "energy_above_hull_meV_per_atom": 80, "magnetic_order": "antiferromagnetic"}, "notes_on_the_results": {"notes": ["In the calculated order, spins are opposed in half of the Co1–Co1 pairs at 2.85 Å and in 2/5 of the Co2–Co2 pairs at 2.85 Å. An element's sites are numbered as they come in the structure. The real crystal's pattern can be another.", "Spin–orbit coupling is added to the collinear state by second variation. In r²SCAN the spin moments within atomic spheres are Ti ±0.10, Co1 ±0.86, Co2 ±0.71 μB.", "The easiest direction is a. Spins along c cost 0.041 meV per magnetic atom more, and along b, the hardest, 0.067. The barrier between the first two is K = 0.210 MJ/m³, to within about 0.009 from the k-points and how they are summed. The order has less symmetry than the crystal, and this is for the domain whose spins are reversed by the shortest step along b and kept by that along a.", "In meV per magnetic atom, the energy along c less that along a is made of +0.0389 from spin–orbit coupling in second variation with smearing, +0.0010 from removing the smearing and +0.0008 from the dipolar fields between the atoms (without a sample's shape). Half the change in each element's spin–orbit energy is Ti +0.0010, Co +0.0391, Ga −0.0018. That splits what two elements cause together equally between them, and would add up to the first part if second order were exact.", "Orbital moments are means over a site's atoms, projected on orthogonalised (Löwdin) atomic orbitals, in second variation, and positive where parallel to the atom's spin.", "The dipolar part is summed over the spin density of the run without spin–orbit coupling. It leaves out each atom's field on itself, taking an atom to be all the points that lie nearest to it.", "In its projected form, r²SCAN sees the spin density only along the direction that is being tested, so a tilt of the spins away from that direction has no exchange field.", "The finest k-mesh has 1,600 points. The directions' energies are summed on it by tetrahedra, which have no smearing but converge more slowly with the k-mesh. The density, the spin and orbital moments and the elements' shares have a Gaussian smearing of 0.1 eV. The PAW data and the cutoff, of 561 eV, are the defaults of the DFT code.", "The remaining notes are on the crystal's structure and ground state.", "In its magnetic order, a distortion strains the crystal by up to 1.2%, which is averaged out in the structure that is given."]}, "run_times": {"this_property": ["r²SCAN single point (20 atoms, 200 k-points, spin-polarised): 39 s on 8 vCPUs (Intel Xeon).", "NumPy and SciPy, dipolar sum over the spin density: 8 s on 8 vCPUs (Intel Xeon).", "r²SCAN single point with force-theorem magnetic anisotropy, continued from the converged state (20 atoms, 200 k-points, 1,600-point k-mesh for the non-self-consistent bands, spin-polarised): 10 min on 8 vCPUs (Intel Xeon).", "Together these used 89 vCPU-minutes."]}}